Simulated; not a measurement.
{"formula": "BaMgAu2In", "space_group": "I-4m2", "property": "relaxed structure and formation energy", "method": {"name": "r²SCAN", "program": "our DFT code", "known_error": "On alloys and other crystals with few anions or none in our tests, it missed measured formation enthalpies by 0.05 eV per atom and volumes by 1.5% on average. Its competing phases and elements may have used any of our builds. Put on one zero, their energies agreed within 0.13 meV per atom in nine of ten, but about one magnetic run in fifty ended in another state."}, "notes": ["A learned potential took the relaxation's first steps, and DFT finished it. No distortion of lower symmetry was looked for, except any that an order of spins or orbitals brings, so the crystal may be unstable against one.", "The values with spin–orbit coupling rest on a further run, with no atom moved. All the others leave it out. In our tests on six compounds, our DFT code and VASP differed by 0.01 eV per atom on average in the coupling's effect on the formation energy.", "The hull is built from a list of measured and predicted phases of these elements, in the same method. Most of those were relaxed by a learned potential and then loosely by DFT, which in a few left the potential's cell as it was.", "In our tests the cohesive energies of 22 transition metals missed by 0.4 eV per atom on average, and a compound carries its elements' errors in proportion.", "The states at the Fermi level are averaged over about 0.1 eV.", "The formation energy is relative to bcc Ba, hcp Mg, fcc Au and tetragonal In.", "Our list of phases has no other structure of this formula, so none was compared."], "structure": {"cell": {"a": 4.536, "c": 12.483}, "sites": [["Ba", "2a", 0, 0, 0], ["Mg", "2c", 0, 0.5, 0.25], ["Au", "4e", 0, 0, 0.384], ["In", "2d", 0, 0.5, 0.75]], "relaxed_in": "r²SCAN", "before_relaxation": {"source": "a calculated one from the Alexandria database", "space_group": "I-4m2", "cell": {"a": 4.577, "c": 12.611}, "sites": [["Ba", "2a", 0, 0, 0], ["Mg", "2c", 0, 0.5, 0.25], ["Au", "4e", 0, 0, 0.3844], ["In", "2d", 0, 0.5, 0.75]]}}, "values": {"formation_energy_eV_per_atom": -0.664, "energy_above_hull_meV_per_atom": 22, "cohesive_energy_eV_per_atom": 3.26, "band_gap_eV": 0.0, "states_at_fermi_level_per_eV_per_atom": 0.55, "unenhanced_sommerfeld_coefficient_mJ_per_K2_per_mol_of_atoms": 1.3, "density_g_per_cm3": 8.67, "volume_Å3_per_atom": 25.69, "magnetic_order": "none", "formation_energy_with_spin_orbit_eV_per_atom": -0.676, "band_gap_with_spin_orbit_eV": 0.0, "states_at_fermi_level_with_spin_orbit_per_eV_per_atom": 0.54, "dimensions_of_bonding": 3, "is_polar": false, "nearest_neighbours_Å": {"Au–In": 2.82, "Mg–Au": 2.82, "Ba–Au": 3.52}, "neighbours": {"Ba": "8 Au at 3.52 Å, 4 Mg at 3.86 Å and 4 In at 3.86 Å", "Mg": "4 Au at 2.82 Å, 4 In at 3.21 Å and 4 Ba at 3.86 Å [distorted cuboctahedron]", "Au": "2 Mg at 2.82 Å, 2 In at 2.82 Å, 1 Au at 2.90 Å and 4 Ba at 3.52 Å", "In": "4 Au at 2.82 Å, 4 Mg at 3.21 Å and 4 Ba at 3.86 Å [distorted cuboctahedron]"}, "lowest_mixture_of_other_formulas": [{"formula": "MgAu", "space_group": "Pm-3m", "share_of_atoms": 0.4, "formation_energy_eV_per_atom": -0.61, "structure_is_from": "the Materials Project"}, {"formula": "BaAu2", "space_group": "P6/mmm", "share_of_atoms": 0.3, "formation_energy_eV_per_atom": -0.816, "structure_is_from": "the Materials Project"}, {"formula": "BaIn2", "space_group": "Imma", "share_of_atoms": 0.3, "formation_energy_eV_per_atom": -0.655, "structure_is_from": "the Materials Project"}], "energy_above_that_mixture_meV_per_atom": 22}, "notes_on_the_results": {"notes": ["No lower state came from starting with parallel spins."]}, "run_times": {"relaxation_and_ground_state": ["The learned potential PET-MAD, first guess at the structure, which DFT may not use (5 atoms): 16 s on 4 vCPUs (AMD EPYC).", "Our DFT code, r²SCAN single point, 5 runs (5 atoms): from 8 s (243 k-points, light settings) to 16 s (800 k-points) on 4 vCPUs (AMD EPYC), summing to 63 s.", "Our DFT code, r²SCAN relaxation (5 atoms, 288 k-points, 5 steps): 19 s on 4 vCPUs (AMD EPYC).", "Our DFT code, r²SCAN relaxation (5 atoms, 800 k-points, 4 steps): 11 s on 16 vCPUs (AMD EPYC).", "Our DFT code, r²SCAN single point with band energies (5 atoms, 400 k-points, bands at 153 k-points): 24 s on 4 vCPUs (AMD EPYC).", "Our DFT code, r²SCAN single point with density of states (5 atoms, 147 k-points, 1,176-point k-mesh for the density of states): 17 s on 4 vCPUs (AMD EPYC).", "Our DFT code, r²SCAN+SOC single point with density of states (5 atoms, 147 k-points, 1,176-point k-mesh for the density of states): 21 s on 16 vCPUs (AMD EPYC).", "Together these used 18 vCPU-minutes."]}}